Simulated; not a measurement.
{"formula": "CuMnSeS", "space_group": "R3m", "property": "Bader charges", "method": {"name": "r²SCAN, with Bader's analysis of the density", "program": "our DFT code", "known_error": "In our tests on over 100 crystals, our DFT code's and VASP's mean charges of an element differed by 0.01 e in the median, and by about 0.3 e at most, in perchlorates, where our DFT code's match a calculation with all the electrons."}, "notes": ["A Bader charge is not an oxidation state: in a salt it's usually smaller, and in an alloy it also counts how the atoms share the space.", "Our own script averages the atoms' charges, and gives any maximum of the density on a bond between two like atoms of a non-metal or metalloid to those atoms.", "Electrons between the atoms, as in an electride, count as an atom's unless the density has a maximum there.", "The remaining notes are on the crystal's structure and ground state.", "Without a U, r²SCAN can turn an insulating sulfide or selenide with moments into a metal, as r²SCAN did GaV₄S₈ in our tests, though most such metals had no gap in HSE06 either.", "r²SCAN can give a metal moments that are too large, or that the real one lacks, and can choose the wrong order."], "caution": "The crystal's structure or ground state is in some doubt; see the notes after the results.", "structure": {"cell": {"a": 3.87, "c": 19.059}, "sites": [["Cu", "3a", 0, 0, 0], ["Mn", "3a", 0, 0, 0.4944], ["Se", "3a", 0, 0, 0.6248], ["S", "3a", 0, 0, 0.1199]], "relaxed_in": "r²SCAN", "starting_structure": "a calculated one from the Alexandria database"}, "values": {"mean_charges_e": {"Cu": 0.53, "Mn": 1.2, "Se": -0.66, "S": -1.08}, "mean_basin_volumes_Å3": {"Cu": 14.1, "Mn": 13.6, "Se": 28.0, "S": 26.7}}, "ground_state": {"method": "r²SCAN", "program": "our DFT code", "energy_above_hull_meV_per_atom": 38, "magnetic_order": "antiferromagnetic"}, "notes_on_the_results": {"notes": ["The remaining notes are on the crystal's structure and ground state.", "In its magnetic order, a distortion strains the crystal by up to 0.6% and shifts atoms by up to 0.01 Å, which is averaged out in the structure that is given."]}, "run_times": {"this_property": ["Our DFT code, r²SCAN single point with Bader charges (8 atoms, 560 k-points, spin-polarised): 40 s on 16 vCPUs (AMD EPYC)."]}}